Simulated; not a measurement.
{"formula": "Ca12Cu6In", "space_group": "Im-3", "property": "Bader charges", "method": {"name": "r²SCAN, with Bader's analysis of the density", "program": "our DFT code", "known_error": "In our tests on over 100 crystals, our DFT code's and VASP's mean charges of an element differed by 0.01 e in the median, and by about 0.3 e at most, in perchlorates, where our DFT code's match a calculation with all the electrons."}, "notes": ["A Bader charge is not an oxidation state: in a salt it's usually smaller, and in an alloy it also counts how the atoms share the space.", "Our own script averages the atoms' charges, and gives any maximum of the density on a bond between two like atoms of a non-metal or metalloid to those atoms.", "Electrons between the atoms, as in an electride, count as an atom's unless the density has a maximum there."], "structure": {"cell": {"a": 10.278}, "sites": [["Ca", "24g", 0, 0.183, 0.2989], ["Cu", "12e", 0.1155, 0, 0.5], ["In", "2a", 0, 0, 0]], "relaxed_in": "r²SCAN", "starting_structure": "a calculated one from the Alexandria database"}, "values": {"mean_charges_e": {"Ca": 1.2, "Cu": -1.77, "In": -3.04}, "mean_basin_volumes_Å3": {"Ca": 18.7, "Cu": 39.0, "In": 71.0}, "electrons_outside_the_atoms_per_formula_unit": 0.69}, "ground_state": {"method": "r²SCAN", "program": "our DFT code", "energy_above_hull_meV_per_atom": 43, "magnetic_order": "none"}, "notes_on_the_results": {"notes": ["The density has maxima away from the nuclei, whose 0.69 electrons per formula unit belong to no atom.", "The basins leave out 2% of the cell, where the density is under 0.001 electrons per bohr³ or belongs to no atom."]}, "run_times": {"this_property": ["Our DFT code, r²SCAN single point with Bader charges (19 atoms, 6×6×6 k-mesh): 19 s on 16 vCPUs (Intel Xeon)."]}}